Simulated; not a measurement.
{"formula": "SrLaNi10", "space_group": "Pmmm", "property": "magnetocrystalline anisotropy and orbital moments", "method": {"name": "r²SCAN with spin–orbit coupling, in the projected form, by second variation, summed by tetrahedra, without the spins' canting", "program": "dft", "known_error": "On 20 ferromagnetic metals in our tests, given their measured structures and orders, it had the measured easy direction for 16 and the anisotropy constant within a factor of two for 10, but another order can reverse its sign. r²SCAN has no unique form for spins that can tilt. On 60 random magnets with small cells, in the DFT code but with smearing, older PAW data and coarser k-meshes, the spin–orbit part in its multicollinear form, which we trust less, differed from the projected form's by a median of 21%, and had the other sign for 6."}, "notes": ["The anisotropy field is 2K/M, the magnetic hardness is √(K/μ₀M²), and the bound on the energy product is for a coercivity as large as that field.", "The anisotropy is for 0 K, and includes the dipolar energy. We haven't tested the orbital moments against measurements.", "An element's sites are numbered as they come in the structure.", "The remaining notes are on the crystal's structure and ground state.", "r²SCAN can give a metal moments that are too large, or that the real one lacks, and can choose the wrong order."], "values": {"anisotropy_constant_MJ_per_m3": 0.56, "anisotropy_energy_meV_per_magnetic_atom": 0.059, "easy_axis": "a", "hard_axis": "c", "direction_is_clear_of_the_k_point_error": true, "anisotropy_field_T": 4.8, "magnetic_hardness_parameter": 2.85, "bound_on_the_energy_product_kJ_per_m3": 17, "spin_magnetisation_T": 0.29, "orbital_moments_μB": {"spins along a": {"La": -0.008, "Ni1": 0.039, "Ni2": 0.048, "Ni3": 0.031, "Ni4": 0.039, "Ni5": 0.043}, "spins along b": {"La": -0.008, "Ni1": 0.032, "Ni2": 0.041, "Ni3": 0.04, "Ni4": 0.041, "Ni5": 0.038}}}, "structure": {"cell": {"a": 3.917, "b": 4.989, "c": 8.633}, "sites": [["Sr", "1a", 0, 0, 0], ["La", "1g", 0, 0.5, 0.5], ["Ni", "1d", 0.5, 0, 0.5], ["Ni", "1f", 0.5, 0.5, 0], ["Ni", "2q", 0, 0, 0.3365], ["Ni", "2r", 0, 0.5, 0.1702], ["Ni", "4v", 0.5, 0.2512, 0.252]], "relaxed_in": "r²SCAN", "starting_structure": "a calculated one from the Alexandria database"}, "ground_state": {"method": "r²SCAN", "program": "dft", "energy_above_hull_meV_per_atom": 20, "magnetic_order": "ferromagnetic"}, "notes_on_the_results": {"notes": ["Spin–orbit coupling is added to the collinear state by second variation. In r²SCAN the spin moments within atomic spheres are Sr −0.05, La −0.09, Ni1 0.53, Ni2 0.59, Ni3 0.45, Ni4 0.51, Ni5 0.55 μB.", "The easiest direction is a. Spins along b cost 0.059 meV per magnetic atom more, and along c, the hardest, 0.064. The barrier between the first two is K = 0.56 MJ/m³, to within about 0.03 from the k-points and how they are summed.", "In meV per magnetic atom, the energy along b less that along a is made of +0.053 from spin–orbit coupling in second variation with smearing, +0.004 from removing the smearing and +0.001 from the dipolar fields between the atoms (without a sample's shape). Half the change in each element's spin–orbit energy is Sr +0.000, La +0.003, Ni +0.050. That splits what two elements cause together equally between them, and would add up to the first part if second order were exact.", "Orbital moments are means over a site's atoms, projected on orthogonalised (Löwdin) atomic orbitals, in second variation, and positive where parallel to the atom's spin.", "The dipolar part is summed over the spin density of the run without spin–orbit coupling. It leaves out each atom's field on itself, taking an atom to be all the points that lie nearest to it.", "In its projected form, r²SCAN sees the spin density only along the direction that is being tested, so a tilt of the spins away from that direction has no exchange field. Symmetry lets the spins cant when they lie along some of these directions. The projected form leaves out the energy of that canting, which can exceed the whole anisotropy, and reverse its sign.", "The finest k-mesh has 2,048 points. The directions' energies are summed on it by tetrahedra, which have no smearing but converge more slowly with the k-mesh. The density, the spin and orbital moments and the elements' shares have a Gaussian smearing of 0.1 eV. The PAW data and the cutoff, of 528 eV, are the defaults of the DFT code."]}, "run_times": {"this_property": ["r²SCAN single point (12 atoms, 256 k-points, spin-polarised): 32 s on 8 vCPUs (Intel Xeon).", "NumPy and SciPy, dipolar sum over the spin density: 6 s on 8 vCPUs (Intel Xeon).", "r²SCAN single point with force-theorem magnetic anisotropy, continued from the converged state (12 atoms, 256 k-points, 2,048-point k-mesh for the non-self-consistent bands, spin-polarised): 5.2 min on 8 vCPUs (Intel Xeon).", "Together these used 47 vCPU-minutes."]}}